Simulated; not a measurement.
{"formula": "Fe(BF4)2", "space_group": "C2/m", "property": "band gap", "method": {"name": "HSE06, without phonons or spin–orbit coupling", "program": "dft", "known_error": "In our tests on 44 magnetic insulators of 3d metals, HSE06 missed the measured gap, mostly an edge of absorption, by 0.7 eV on average, and was usually too wide."}, "notes": ["Whether the gap is direct is judged in the zone of the magnetic cell, which is twice as large as the crystal's primitive cell and folds its bands.", "Excitations within a partly filled d shell can absorb light far below this gap.", "The remaining notes are on the crystal's structure and ground state.", "r²SCAN+U+rVV10 can choose the wrong magnetic order, or give one to a crystal that really has none."], "caution": "The crystal's structure or ground state is in some doubt; see the notes after the results.", "values": {"band_gap_eV": 4.38, "gap_type": "indirect, but nearly direct", "least_direct_gap_eV": 4.4, "sizes_of_the_largest_moments_within_atomic_spheres_μB": {"Fe": 3.49}}, "structure": {"cell": {"a": 9.379, "b": 5.655, "c": 4.838, "beta": 103.61}, "sites": [["Fe", "2a", 0, 0, 0], ["B", "4i", 0.1982, 0, 0.6709], ["F", "4i", 0.1578, 0, 0.3658], ["F", "4i", 0.3454, 0, 0.7611], ["F", "8j", 0.1295, 0.1966, 0.7686]], "relaxed_in": "r²SCAN+U+rVV10 (U = 2.5 eV on Fe)", "starting_structure": "a calculated one from the Alexandria database"}, "ground_state": {"method": "r²SCAN+U+rVV10", "program": "dft", "energy_above_hull_meV_per_atom": 27, "band_gap_eV": 3.56, "magnetic_order": "antiferromagnetic", "kind_of_order_is_decided_in_this_method": false}, "notes_on_the_results": {"notes": ["The remaining notes are on the crystal's structure and ground state.", "The magnetic order is undecided, since the lowest states are too close to rank with confidence.", "The gap depends on the order: in r²SCAN+U+rVV10 and on the same k-points, another state, with a net moment of 4.0 μB per formula unit, has a gap that is 0.06 eV narrower."]}, "run_times": {"this_property": ["HSE06 single point with band energies (22 atoms, 24 k-points, bands at 5 k-points, spin-polarised): 59 s on 16 vCPUs (AMD EPYC)."]}}